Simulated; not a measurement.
{"reaction": "[CoCl₂(H₂O)₄]⁺ + Cl⁻ ⇌ [CoCl₃(H₂O)₃] + H₂O", "what": "Binding of Cl⁻, to give Co(III) with 3 × chloride, at a net charge of 0", "ligand": {"name": "chloride", "as_a_neutral_molecule": "HCl", "SMILES_without_its_movable_protons,_and_with_its_donors_numbered": "[Cl-:1]"}, "about": "An equilibrium in water at 25 °C and infinite dilution, of the sort that decides what wet etches, cleans and polishes dissolve and keep in solution. A complex here has one central atom, and is given in its lowest form found, with whatever number of bound waters that has. Ions and ligands are crossed to fill series, so many of these species would really precipitate, polymerise or react further, or form too slowly to be seen, and none of that is considered.", "series": ["Binding of Cl⁻, to give M(III) with 3 × chloride, at a net charge of 0", "Binding of L, with a charge of −1, to give Co(III) with 3 × L, at a net charge of 0", "Binding of Cl⁻, to give Co(III) with n × chloride, at a net charge of +3 − n"], "method": {"solvent": "There are two models of the water, both inside a continuum. The fuller one gives each solute 12 explicit outer waters, beyond any that are bound to its centre. The other has no outer waters. The continuum has no hydrogen bonds, and hydrates small or highly charged ions too weakly, so without outer waters a reaction that neutralises charge is often too favourable by many powers of ten.", "structures": "The learned potential OrbMol-v2, with a cheap continuum and corrections from DFT, searched the number of bound waters, the donors, the protons' places, the shape and the conformation. The lowest forms were then relaxed in B3LYP-D4 by PySCF, in C-PCM water with SMD's radii, with def2-SVP on H to F, def2-TZVP on heavier atoms (less the main groups' f functions), and diffuse functions on N, chalcogens and halogens. They were ranked by their free energy in ωB97M-V, the main method, less 8 kJ/mol for each bound water, which is our estimate of its gain from outer waters. The lowest was given outer waters, as were any close second and any likely form with one or two more bound waters, which may last only among outer ones. The lowest of those was then taken, by that method and the potential's vibrations, or by DFT's own where those were in doubt. It's used in every method. The model with no outer waters uses the form from which that cluster was begun, which needn't be its own lowest. Except under its clusters, a species is described below as it is with no outer waters.", "outer_waters": "The learned potential searched about 250 arrangements of the outer waters on that form, and B3LYP-D4 relaxed the whole of the likeliest cluster in which the solute keeps its protons and ligands. Its vibrations are from one-sided differences of DFT's forces, less the potential's estimate of their anharmonic error. A solute X has the chemical potential of X(H₂O)₁₂, less that of (H₂O)₁₂ at a twelfth of the liquid's concentration. One minimum so stands for the liquid's many arrangements. Bound waters may come off as it relaxes, which leaves more than 12 outer ones, and those further ones are subtracted at water's own chemical potential. The solute's conformation isn't searched again among the waters, so it may keep an inner hydrogen bond that they would really open. A free ligand, or an ion with only water's ligands, usually has the mean of two or three independent searches. Any CCSD(T) value with outer waters is ωB97M-V's, plus what CCSD(T) changes in the reaction without them, in which each proton is for this counted as H₃O⁺ less H₂O. There is none if a species has another form among the waters.", "free_energies": "All methods share the terms for nuclear motion: a rigid rotor with B3LYP-D4's unscaled harmonic vibrations, from differences of its forces, with Grimme's free-rotor entropy for modes under about 100 cm⁻¹. Small imaginary wavenumbers, which waters' nearly free turns often give, count as real. The terms include the spin's multiplicity and the symmetry number, which for a complex and its clusters is that of its donors on the nearest ideal polyhedron, halved if it's chiral and its ligand isn't. A linear complex has the whole molecule's, if that is larger. Other forms, conformers and orbital degeneracy aren't counted. Solutes are at 1 mol/L, and water is the pure liquid.", "stand_ins": "So it searched again, with a closed-shell element standing in for the centre, for the forms of [CoCl₂(H₂O)₄]⁺, and for the forms of [CoCl₃(H₂O)₃]. DFT relaxed both results with the real element, and the second was taken if it was clearly lower or a new form.", "energies": "Final energies are single points by PySCF, in the def2-TZVPD basis with density fitting, in SMD's continuum of water at 25 °C, with SMD18's radii for Br and I and at least 2 Å for each metal. Elements past Kr have def2's scalar-relativistic core potentials, and there is no other relativity, no spin–orbit coupling and no counterpoise correction. The second continuum is C-PCM, with 1.2 times the van der Waals radii (1.32 Å for H, and at least 2.4 Å for metals) and no surface tensions. The values in a vacuum are on the same structures. There most ions with two or more negative charges don't bind their last electrons, which only the basis holds in. CCSD(T) is a composite estimate of its basis limit in a vacuum, with ωB97M-V's solvation energy added: Hartree–Fock in quadruple zeta, MP2's correlation extrapolated from triple and quadruple zeta (both by PySCF), and Psi4's DLPNO-CCSD(T) less its local MP2 in triple zeta, with its normal cut-offs, but for a tight one on pairs and looser ones on triples. The bases are jun-cc-pV(n+d)Z for H, B to F and Al to Cl, cc-pwCVnZ for the d block, and aug-cc-pwCVnZ less its highest diffuse shell for the heavier p block, with core potentials from Cu on. The d block's outer cores and the heavier p block's d shells are correlated, and other cores are frozen. On 14 small reactions of ours, the local approximation was 0.014 eV (0.6% of their mean size) from canonical CCSD(T) on average, and at most 0.04 eV (3%), and bound every complex a little too weakly.", "water": "With outer waters, a water molecule's chemical potential is the step from (H₂O)₁₂ to (H₂O)₁₃, by the means of about 16 searches of each. Without them, it's that of one molecule in the continuum, at 55.34 mol/L.", "properties": "Charges, spins and Wiberg's bond orders are of ωB97M-V's orbitals in SMD, in intrinsic atomic orbitals that are built on the free atoms' Hartree–Fock orbitals. The frontier levels are that calculation's too, where the lowest empty one is often a diffuse state, and the dipole is about the centre of mass.", "tests": "Of 464 species that were searched again with twice the starts, 13 came out over 14 kJ/mol lower with outer waters, which is 2.5 powers of ten in a constant, and 13 as much higher. The largest fall was 25 kJ/mol. Of 925 searches of outer waters on ions that had several, 1 ended over 25 kJ/mol above their middle one, or the lower of two. Such a stray is left out, but wouldn't be noticed in a complex with a ligand, which nearly always has only one. In 189 reactions with no outer waters, ωB97M-V/def2-QZVPPD was 2.9 kJ/mol from the main method on average (4.2% of their free energies' mean size). In 189 reactions with no outer waters, ωB97M-V by Psi4 was 0.9 kJ/mol from the main method on average (1.3% of their free energies' mean size).", "runs": "The runs below include those on rival forms, whose warnings needn't apply to the forms that are used."}, "doubts": ["Some of these results are doubtful; see the notes after them."], "no_value_with_outer_waters": "No cluster of [CoCl₃(H₂O)₃] lasted in DFT: in 5 attempts, its self-consistent field didn't converge.", "results": [{"model": "with no outer waters", "equation": "[CoCl₂(H₂O)₄]⁺ + Cl⁻ ⇌ [CoCl₃(H₂O)₃] + H₂O", "known_error": "Against 553 binding constants that were measured, or follow from measured constants, ωB97M-V's values with no outer waters were 9.3 powers of ten off on average (185% of their mean size), with a mean error of +9.3. The other methods' average misses were: PBE0-D3(BJ) 10.0, r²SCAN-D4 10.1, LC-ωPBE-D3(BJ) 10.4, CCSD(T) 9.1 (on 188). Between like-charged cases that differ only in the ion or the ligand, the 2741 changes were off by 121% of their measured mean size, and 93% of the 1754 of a power of ten or more had the right sign. Within one oxidation state, the 2708 changes were off by 120% of their measured mean size, and 93% of the 1736 of a power of ten or more had the right sign. The check of ωB97M-V, whose marks were 2 powers of ten, 50% and 85%, was missed. For the 270 with a ligand that we class, like this one, as binding by one donor, the mean error was +6.9, with a standard deviation of 5.1. For the 47 with this case's charges, the mean error was +7.4, with a standard deviation of 4.2. For the 2 with this ion, the mean error was +27.5. For the 39 with this ligand, the mean error was +8.3, with a standard deviation of 4.2.", "log₁₀ K of binding": {"ωB97M-V": 9.4, "PBE0-D3(BJ)": 10.2, "r²SCAN-D4": 10.3, "LC-ωPBE-D3(BJ)": 10.2, "CCSD(T)": 11.7}, "agreement": "The 5 methods agree in sign, and span 2.3, or 24% of ωB97M-V's value. They share the structures and the model of the water, whose errors aren't in that spread.", "in_another_continuum": {"ωB97M-V in C-PCM": 8.4}}], "free_energy's_parts_kJ_per_mol": {"ωB97M-V energy in a vacuum": -510.5, "ωB97M-V SMD solvation": 472.7, "B3LYP-D4 nuclear motion, with spin and symmetry": -15.7, "total with no outer waters": -53.4}, "species": [{"species": "[CoCl₂(H₂O)₄]⁺", "spin": "singlet", "spins_tried": ["singlet", "quintet"], "coordination_number": 6, "shape": "octahedral", "opposite_each_other": ["Cl and Cl", "H₂O and H₂O", "H₂O and H₂O"], "bonds_to_the_centre": [{"donor": "Cl", "B3LYP-D4_lengths_Å": [2.251, 2.251], "ωB97M-V_bond_orders": [0.47, 0.48]}, {"donor": "H₂O", "B3LYP-D4_lengths_Å": [1.93, 1.933, 1.933, 1.936], "ωB97M-V_bond_orders": [0.34, 0.34, 0.34, 0.34]}], "ωB97M-V_charges_e": {"Co": 1.36, "Cl, on average": -0.59, "H₂O, on average": 0.21}, "most_positive_proton": {"on": "O", "ωB97M-V_charge_e": 0.449, "B3LYP-D4_bond_length_Å": 0.975}, "ωB97M-V_levels_eV": {"highest filled": -10.67, "lowest empty": -1.52}, "ωB97M-V_dipole_D": 3.81, "ωB97M-V_SMD_solvation_energy_kJ_per_mol": -345.7, "CCSD_T1_diagnostic": 0.0295, "B3LYP-D4_zero_point_energy_kJ_per_mol": 280.5, "symmetry_number": 8, "searched": {"relaxations by the learned potential": 792, "constitutions ranked by DFT": 24, "forms that DFT began to relax": 26}, "other_forms": [{"form": "[CoCl₂(H₂O)₄]⁺", "spin": "quintet", "shape": "octahedral", "donors": {"Cl": 2, "H₂O": 4}, "free_energy_above_it_with_no_outer_waters_kJ_per_mol": {"ωB97M-V": 18.1, "PBE0-D3(BJ)": -5.4, "r²SCAN-D4": 69.6, "LC-ωPBE-D3(BJ)": 24.2}}, {"form": "[CoCl₂(H₂O)₄]⁺", "spin": "quintet", "shape": "octahedral", "donors": {"Cl": 2, "H₂O": 4}, "free_energy_above_it_with_no_outer_waters_kJ_per_mol": {"ωB97M-V": 23.3, "PBE0-D3(BJ)": -17.5, "r²SCAN-D4": 6.2, "LC-ωPBE-D3(BJ)": 22.6}}], "its_clusters_with_outer_waters": [{"hydrogen_bonds_given_to_the_outer_waters": 8, "hydrogen_bonds_taken_from_them": 1, "ωB97M-V_charge_on_them_e": 0.6, "B3LYP-D4_bonds_to_the_centre_Å": {"Cl": [2.276, 2.279], "H₂O": [1.911, 1.927, 1.933, 1.96]}, "ωB97M-V_chemical_potential_less_that_with_no_outer_waters_kJ_per_mol": -53.7}]}, {"species": "Cl⁻", "spin": "singlet", "ωB97M-V_most_negative_donor's_charge_e": -1.0, "ωB97M-V_levels_eV": {"highest filled": -8.9, "lowest empty": 2.17}, "ωB97M-V_dipole_D": 0.0, "ωB97M-V_SMD_solvation_energy_kJ_per_mol": -269.7, "CCSD_T1_diagnostic": 0.0066, "B3LYP-D4_zero_point_energy_kJ_per_mol": 0.0, "symmetry_number": 1, "its_clusters_with_outer_waters": [{"hydrogen_bonds_given_to_the_outer_waters": 0, "hydrogen_bonds_taken_from_them": 4, "ωB97M-V_charge_on_them_e": -0.25, "ωB97M-V_chemical_potential_less_that_with_no_outer_waters_kJ_per_mol": -32.2}, {"hydrogen_bonds_given_to_the_outer_waters": 0, "hydrogen_bonds_taken_from_them": 4, "ωB97M-V_charge_on_them_e": -0.27, "ωB97M-V_chemical_potential_less_that_with_no_outer_waters_kJ_per_mol": -30.5}, {"hydrogen_bonds_given_to_the_outer_waters": 0, "hydrogen_bonds_taken_from_them": 4, "ωB97M-V_charge_on_them_e": -0.26, "ωB97M-V_chemical_potential_less_that_with_no_outer_waters_kJ_per_mol": -31.9}]}, {"species": "[CoCl₃(H₂O)₃]", "spin": "singlet", "spins_tried": ["singlet", "quintet"], "coordination_number": 6, "shape": "octahedral", "opposite_each_other": ["Cl and Cl", "Cl and H₂O", "H₂O and H₂O"], "bonds_to_the_centre": [{"donor": "Cl", "B3LYP-D4_lengths_Å": [2.235, 2.268, 2.268], "ωB97M-V_bond_orders": [0.57, 0.46, 0.46]}, {"donor": "H₂O", "B3LYP-D4_lengths_Å": [1.942, 1.943, 1.997], "ωB97M-V_bond_orders": [0.33, 0.33, 0.25]}], "ωB97M-V_charges_e": {"Co": 1.27, "Cl, on average": -0.6, "H₂O, on average": 0.18}, "most_positive_proton": {"on": "O", "ωB97M-V_charge_e": 0.443, "B3LYP-D4_bond_length_Å": 0.974}, "ωB97M-V_levels_eV": {"highest filled": -9.712, "lowest empty": -1.1}, "ωB97M-V_dipole_D": 5.49, "ωB97M-V_SMD_solvation_energy_kJ_per_mol": -111.9, "CCSD_T1_diagnostic": 0.0328, "B3LYP-D4_zero_point_energy_kJ_per_mol": 212.6, "symmetry_number": 2, "searched": {"relaxations by the learned potential": 1035, "constitutions ranked by DFT": 35, "forms that DFT began to relax": 35}, "other_forms": [{"form": "[CoCl₃(H₂O)₂]", "spin": "quintet", "shape": "trigonal bipyramidal", "donors": {"Cl": 3, "H₂O": 2}, "free_energy_above_it_with_no_outer_waters_kJ_per_mol": {"ωB97M-V": 15.4, "PBE0-D3(BJ)": -32.0, "r²SCAN-D4": -3.7, "LC-ωPBE-D3(BJ)": 6.7}}], "B3LYP-D4_harmonic_wavenumbers_cm⁻¹": "78i 96 112 128 149 157 187 189 196 229 235 239 266 322 349 394 418 464 615 643 670 724 742 790 1564 1569 1575 3698 3703 3707 3771 3775 3782", "B3LYP-D4_atoms_Å": "Co 0.000 0.000 0.000; Cl -0.516 -1.182 1.865; Cl 0.652 1.289 -1.748; Cl -1.523 -1.076 -1.231; O -1.279 1.366 0.518; O 1.385 0.941 1.087; O 1.371 -1.302 -0.447; H 1.387 -1.516 -1.397; H 1.583 1.814 0.704; H -1.611 1.861 -0.253; H 1.215 -2.147 0.013; H -2.065 0.989 0.955; H 1.080 1.110 1.996"}], "notes_on_the_results": {"doubts": ["[CoCl₂(H₂O)₄]⁺: Its closed shell is unstable: letting the spins polarise lowers PBE0's energy by 0.01 eV in a small basis, but the energies are the closed shell's.", "[CoCl₃(H₂O)₃]: CCSD's T1 diagnostic is large, at 0.033, so CCSD(T) is less sure than usual."]}, "run_times": ["a search by a learned potential (OrbMol-v2, with a cheap continuum), with single points by B3LYP-D4 in C-PCM water in PySCF, 7 runs (3 to 16 atoms): 18 to 781 s each on 8 vCPUs (AMD EPYC, Intel Xeon).", "relaxation of the likeliest forms by B3LYP-D4 in C-PCM water, in PySCF, 12 runs (10 to 18 atoms): 92 to 1,740 s each on 8 vCPUs (AMD EPYC, Intel Xeon).", "a search by a learned potential (OrbMol-v2, with a cheap continuum), with single points and forces by B3LYP-D4 in C-PCM water in PySCF, 4 runs (13 to 18 atoms): 142 to 395 s each on 8 vCPUs (AMD EPYC, Intel Xeon).", "a search by a learned potential (OrbMol-v2, with a cheap continuum and a closed-shell stand-in for the centre), with single points and forces by B3LYP-D4 in C-PCM water in PySCF, 2 runs (13 to 15 atoms): 275 to 314 s each on 8 vCPUs (Intel Xeon).", "relaxation of the likeliest forms by B3LYP-D4 in C-PCM water, in PySCF (3 atoms): 17 s on 4 vCPUs (AMD EPYC).", "vibrations by B3LYP-D4 in C-PCM water, in PySCF (3 atoms): 5 s on 4 vCPUs (AMD EPYC).", "def2-TZVPD single points in PySCF, in four functionals in SMD water, and in ωB97M-V also in C-PCM and a vacuum, 23 runs (1 to 15 atoms): 9 to 651 s each on 4 vCPUs (AMD EPYC, Intel Xeon).", "vibrations by B3LYP-D4 in C-PCM water, in PySCF, 6 runs (10 to 15 atoms): 159 to 500 s each on 16 vCPUs (AMD EPYC, Intel Xeon).", "a search of outer waters by a learned potential (OrbMol-v2, with a cheap continuum), 5 runs (37 to 51 atoms): 419 to 976 s each on 32 vCPUs (AMD EPYC).", "relaxation with outer waters by B3LYP-D4 in C-PCM water, in PySCF, 5 runs (37 to 51 atoms): 310 to 5,640 s each on 16 vCPUs (AMD EPYC, Intel Xeon).", "vibrations with outer waters by B3LYP-D4 in C-PCM water, in PySCF, 5 runs (37 to 51 atoms): 642 to 2,748 s each on 32 vCPUs (AMD EPYC, Intel Xeon).", "def2-TZVPD single points in PySCF, in three functionals in SMD water (51 atoms): 1,575 s on 16 vCPUs (Intel Xeon).", "single point by B3LYP-D4 in C-PCM water, in PySCF (1 atoms): 11 s on 4 vCPUs (AMD EPYC).", "def2-TZVPD single points in PySCF, in three functionals in SMD water, 3 runs (37 atoms): 535 to 639 s each on 8 vCPUs (AMD EPYC, Intel Xeon)."]}